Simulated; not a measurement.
{"series": "on hydroxylated wurtzite ZnO(0001), with 5.6 bridging OH per nm²: first MMe₃ binds at O–H and loses Me as CH₄; and in this step H₂O replaces the grafted group's Me with OH, releasing CH₄", "what_changes": "the central atom M", "about": "These values are gathered from the members' own records, and the series may have further members that aren't given here. A pair of members is compared in the methods that have both. The methods disagree on it if two put it in opposite orders, each by more than any stated margin, and it's otherwise too close to tell if one is within that margin. Signs are counted likewise. A percentage is null where the mean size is within the margin. Agreement between methods doesn't show that they're right.", "quantities": [{"quantity": "the barrier from the lowest earlier minimum on the surface to the saddle, in eV", "methods_and_checks": ["Plane-wave PAW DFT on slabs in the DFT code, with no zero-point terms. A learned potential proposed the structures, r²SCAN+rVV10 converged them, and any other method is a single point on those. This sort of step missed our check against measurements. Against 4 measured apparent activation energies, of silanes with silica's OH and of water with Al–CH₃, with zero-point terms added, r²SCAN+rVV10 was off by 0.27 eV on average (31% of their mean size), and too low in 2. On the same structures the error was 0.26 eV (30%) in HSE06-D3(BJ), 0.28 eV (33%) in rev-vdW-DF2, 0.48 eV (56%) in RPBE. Of 5 differences over 0.3 eV between those cases, r²SCAN+rVV10 had the right sign in 3, and was off by 0.45 eV (55%) on average. One reference was measured in supercritical CO₂, and one is our slope through two measured rates. No barrier of a metal precursor, or on a nitride, was checked. As a rough test of energies, one molecule's ligand exchanges in r²SCAN+rVV10 released this share of a whole cycle's measured heat, which includes the film's condensation: 72% for Al₂O₃. RPBE has no dispersion term, so can put a state that dispersion binds, as it does a large adsorbed molecule, far too high. The methods' agreement is therefore also counted without it."], "members": [{"member": "Ga", "note": "Its own record lists a doubt. It counts from the gas bound at another site.", "r²SCAN+rVV10": 1.19, "HSE06-D3(BJ)": 1.31, "rev-vdW-DF2": 1.18, "RPBE": 1.19, "ωB97M-V": 1.28}, {"member": "In", "r²SCAN+rVV10": 1.06, "HSE06-D3(BJ)": 1.15, "rev-vdW-DF2": 1.01, "RPBE": 1.03, "ωB97M-V": 1.21}], "agreement": {"margin": 0.03, "all methods but RPBE": {"on_each_member's_sign": {"agree": 2, "disagree": 0}, "on_each_pair's_order": {"agree": 1, "disagree": 0}}, "all methods": {"on_each_member's_sign": {"agree": 2, "disagree": 0}, "on_each_pair's_order": {"agree": 1, "disagree": 0}}, "HSE06-D3(BJ) against r²SCAN+rVV10": {"on_each_member's_sign": {"agree": 2, "disagree": 0}, "on_each_pair's_order": {"agree": 1, "disagree": 0}, "mean_difference": 0.105, "mean_absolute_difference_as_percent_of_the_mean_size": 9.3, "mean_absolute_difference_in_changes_between_members_as_percent_of_their_mean_size": 23.1}, "rev-vdW-DF2 against r²SCAN+rVV10": {"on_each_member's_sign": {"agree": 2, "disagree": 0}, "on_each_pair's_order": {"agree": 1, "disagree": 0}, "mean_difference": -0.03, "mean_absolute_difference_as_percent_of_the_mean_size": 2.7, "mean_absolute_difference_in_changes_between_members_as_percent_of_their_mean_size": 30.8}, "ωB97M-V against r²SCAN+rVV10": {"on_each_member's_sign": {"agree": 2, "disagree": 0}, "on_each_pair's_order": {"agree": 1, "disagree": 0}, "mean_difference": 0.12, "mean_absolute_difference_as_percent_of_the_mean_size": 10.7, "mean_absolute_difference_in_changes_between_members_as_percent_of_their_mean_size": 46.2}, "RPBE against r²SCAN+rVV10": {"on_each_member's_sign": {"agree": 2, "disagree": 0}, "on_each_pair's_order": {"agree": 1, "disagree": 0}, "mean_difference": -0.015, "mean_absolute_difference_as_percent_of_the_mean_size": 1.3, "mean_absolute_difference_in_changes_between_members_as_percent_of_their_mean_size": 23.1}}}, {"quantity": "the largest rise on the whole way from the reactants to the products, any desorption included, in eV", "methods_and_checks": ["Plane-wave PAW DFT on slabs in the DFT code, with no zero-point terms. A learned potential proposed the structures, r²SCAN+rVV10 converged them, and any other method is a single point on those. This sort of step missed our check against measurements. Against 4 measured apparent activation energies, of silanes with silica's OH and of water with Al–CH₃, with zero-point terms added, r²SCAN+rVV10 was off by 0.27 eV on average (31% of their mean size), and too low in 2. On the same structures the error was 0.26 eV (30%) in HSE06-D3(BJ), 0.28 eV (33%) in rev-vdW-DF2, 0.48 eV (56%) in RPBE. Of 5 differences over 0.3 eV between those cases, r²SCAN+rVV10 had the right sign in 3, and was off by 0.45 eV (55%) on average. One reference was measured in supercritical CO₂, and one is our slope through two measured rates. No barrier of a metal precursor, or on a nitride, was checked. As a rough test of energies, one molecule's ligand exchanges in r²SCAN+rVV10 released this share of a whole cycle's measured heat, which includes the film's condensation: 72% for Al₂O₃. RPBE has no dispersion term, so can put a state that dispersion binds, as it does a large adsorbed molecule, far too high. The methods' agreement is therefore also counted without it."], "members": [{"member": "Ga", "note": "Its own record lists a doubt. It counts from the gas bound at another site.", "r²SCAN+rVV10": 1.19, "HSE06-D3(BJ)": 1.31, "rev-vdW-DF2": 1.18, "RPBE": 1.19, "ωB97M-V": 1.28}, {"member": "In", "r²SCAN+rVV10": 1.06, "HSE06-D3(BJ)": 1.15, "rev-vdW-DF2": 1.01, "RPBE": 1.03, "ωB97M-V": 1.21}], "agreement": {"margin": 0.03, "all methods but RPBE": {"on_each_member's_sign": {"agree": 2, "disagree": 0}, "on_each_pair's_order": {"agree": 1, "disagree": 0}}, "all methods": {"on_each_member's_sign": {"agree": 2, "disagree": 0}, "on_each_pair's_order": {"agree": 1, "disagree": 0}}, "HSE06-D3(BJ) against r²SCAN+rVV10": {"on_each_member's_sign": {"agree": 2, "disagree": 0}, "on_each_pair's_order": {"agree": 1, "disagree": 0}, "mean_difference": 0.105, "mean_absolute_difference_as_percent_of_the_mean_size": 9.3, "mean_absolute_difference_in_changes_between_members_as_percent_of_their_mean_size": 23.1}, "rev-vdW-DF2 against r²SCAN+rVV10": {"on_each_member's_sign": {"agree": 2, "disagree": 0}, "on_each_pair's_order": {"agree": 1, "disagree": 0}, "mean_difference": -0.03, "mean_absolute_difference_as_percent_of_the_mean_size": 2.7, "mean_absolute_difference_in_changes_between_members_as_percent_of_their_mean_size": 30.8}, "ωB97M-V against r²SCAN+rVV10": {"on_each_member's_sign": {"agree": 2, "disagree": 0}, "on_each_pair's_order": {"agree": 1, "disagree": 0}, "mean_difference": 0.12, "mean_absolute_difference_as_percent_of_the_mean_size": 10.7, "mean_absolute_difference_in_changes_between_members_as_percent_of_their_mean_size": 46.2}, "RPBE against r²SCAN+rVV10": {"on_each_member's_sign": {"agree": 2, "disagree": 0}, "on_each_pair's_order": {"agree": 1, "disagree": 0}, "mean_difference": -0.015, "mean_absolute_difference_as_percent_of_the_mean_size": 1.3, "mean_absolute_difference_in_changes_between_members_as_percent_of_their_mean_size": 23.1}}}, {"quantity": "the saddle's energy from the gas, in eV", "methods_and_checks": ["Plane-wave PAW DFT on slabs in the DFT code, with no zero-point terms. A learned potential proposed the structures, r²SCAN+rVV10 converged them, and any other method is a single point on those. This sort of step missed our check against measurements. Against 4 measured apparent activation energies, of silanes with silica's OH and of water with Al–CH₃, with zero-point terms added, r²SCAN+rVV10 was off by 0.27 eV on average (31% of their mean size), and too low in 2. On the same structures the error was 0.26 eV (30%) in HSE06-D3(BJ), 0.28 eV (33%) in rev-vdW-DF2, 0.48 eV (56%) in RPBE. Of 5 differences over 0.3 eV between those cases, r²SCAN+rVV10 had the right sign in 3, and was off by 0.45 eV (55%) on average. One reference was measured in supercritical CO₂, and one is our slope through two measured rates. No barrier of a metal precursor, or on a nitride, was checked. As a rough test of energies, one molecule's ligand exchanges in r²SCAN+rVV10 released this share of a whole cycle's measured heat, which includes the film's condensation: 72% for Al₂O₃. RPBE has no dispersion term, so can put a state that dispersion binds, as it does a large adsorbed molecule, far too high. The methods' agreement is therefore also counted without it."], "members": [{"member": "Ga", "note": "Its own record lists a doubt.", "r²SCAN+rVV10": -0.06, "HSE06-D3(BJ)": 0.09, "rev-vdW-DF2": 0.04, "RPBE": 0.52, "ωB97M-V": 0.14}, {"member": "In", "r²SCAN+rVV10": -0.15, "HSE06-D3(BJ)": -0.01, "rev-vdW-DF2": -0.05, "RPBE": 0.4, "ωB97M-V": 0.12}], "agreement": {"margin": 0.03, "all methods but RPBE": {"on_each_member's_sign": {"agree": 0, "disagree": 2}, "on_each_pair's_order": {"agree": 0, "disagree": 0, "too_close_to_tell": 1}}, "all methods": {"on_each_member's_sign": {"agree": 0, "disagree": 2}, "on_each_pair's_order": {"agree": 0, "disagree": 0, "too_close_to_tell": 1}}, "HSE06-D3(BJ) against r²SCAN+rVV10": {"on_each_member's_sign": {"agree": 0, "disagree": 1, "too_close_to_tell": 1}, "on_each_pair's_order": {"agree": 1, "disagree": 0}, "mean_difference": 0.145, "mean_absolute_difference_as_percent_of_the_mean_size": 138.1, "mean_absolute_difference_in_changes_between_members_as_percent_of_their_mean_size": 11.1}, "rev-vdW-DF2 against r²SCAN+rVV10": {"on_each_member's_sign": {"agree": 1, "disagree": 1}, "on_each_pair's_order": {"agree": 1, "disagree": 0}, "mean_difference": 0.1, "mean_absolute_difference_as_percent_of_the_mean_size": 95.2, "mean_absolute_difference_in_changes_between_members_as_percent_of_their_mean_size": 0.0}, "ωB97M-V against r²SCAN+rVV10": {"on_each_member's_sign": {"agree": 0, "disagree": 2}, "on_each_pair's_order": {"agree": 0, "disagree": 0, "too_close_to_tell": 1}, "mean_difference": 0.235, "mean_absolute_difference_as_percent_of_the_mean_size": 223.8, "mean_absolute_difference_in_changes_between_members_as_percent_of_their_mean_size": 77.8}, "RPBE against r²SCAN+rVV10": {"on_each_member's_sign": {"agree": 0, "disagree": 2}, "on_each_pair's_order": {"agree": 1, "disagree": 0}, "mean_difference": 0.565, "mean_absolute_difference_as_percent_of_the_mean_size": 538.1, "mean_absolute_difference_in_changes_between_members_as_percent_of_their_mean_size": 33.3}}}, {"quantity": "the adsorption energy, in eV", "methods_and_checks": ["Plane-wave PAW DFT on slabs in the DFT code, with no zero-point terms. A learned potential proposed the structures, r²SCAN+rVV10 converged them, and any other method is a single point on those. This sort of step missed our check against measurements. Against 4 measured apparent activation energies, of silanes with silica's OH and of water with Al–CH₃, with zero-point terms added, r²SCAN+rVV10 was off by 0.27 eV on average (31% of their mean size), and too low in 2. On the same structures the error was 0.26 eV (30%) in HSE06-D3(BJ), 0.28 eV (33%) in rev-vdW-DF2, 0.48 eV (56%) in RPBE. Of 5 differences over 0.3 eV between those cases, r²SCAN+rVV10 had the right sign in 3, and was off by 0.45 eV (55%) on average. One reference was measured in supercritical CO₂, and one is our slope through two measured rates. No barrier of a metal precursor, or on a nitride, was checked. As a rough test of energies, one molecule's ligand exchanges in r²SCAN+rVV10 released this share of a whole cycle's measured heat, which includes the film's condensation: 72% for Al₂O₃. RPBE has no dispersion term, so can put a state that dispersion binds, as it does a large adsorbed molecule, far too high. The methods' agreement is therefore also counted without it."], "members": [{"member": "Ga", "note": "Its own record lists a doubt. In its adsorbed state a bond of the surface's own has already changed.", "r²SCAN+rVV10": -1.26, "HSE06-D3(BJ)": -1.22, "rev-vdW-DF2": -1.13, "RPBE": -0.67, "ωB97M-V": -1.14}, {"member": "In", "note": "In its adsorbed state a bond of the surface's own has already changed.", "r²SCAN+rVV10": -1.2, "HSE06-D3(BJ)": -1.16, "rev-vdW-DF2": -1.05, "RPBE": -0.63, "ωB97M-V": -1.09}], "agreement": {"margin": 0.03, "all methods but RPBE": {"on_each_member's_sign": {"agree": 2, "disagree": 0}, "on_each_pair's_order": {"agree": 1, "disagree": 0}}, "all methods": {"on_each_member's_sign": {"agree": 2, "disagree": 0}, "on_each_pair's_order": {"agree": 1, "disagree": 0}}, "HSE06-D3(BJ) against r²SCAN+rVV10": {"on_each_member's_sign": {"agree": 2, "disagree": 0}, "on_each_pair's_order": {"agree": 1, "disagree": 0}, "mean_difference": 0.04, "mean_absolute_difference_as_percent_of_the_mean_size": 3.3, "mean_absolute_difference_in_changes_between_members_as_percent_of_their_mean_size": 0.0}, "rev-vdW-DF2 against r²SCAN+rVV10": {"on_each_member's_sign": {"agree": 2, "disagree": 0}, "on_each_pair's_order": {"agree": 1, "disagree": 0}, "mean_difference": 0.14, "mean_absolute_difference_as_percent_of_the_mean_size": 11.4, "mean_absolute_difference_in_changes_between_members_as_percent_of_their_mean_size": 33.3}, "ωB97M-V against r²SCAN+rVV10": {"on_each_member's_sign": {"agree": 2, "disagree": 0}, "on_each_pair's_order": {"agree": 1, "disagree": 0}, "mean_difference": 0.115, "mean_absolute_difference_as_percent_of_the_mean_size": 9.3, "mean_absolute_difference_in_changes_between_members_as_percent_of_their_mean_size": 16.7}, "RPBE against r²SCAN+rVV10": {"on_each_member's_sign": {"agree": 2, "disagree": 0}, "on_each_pair's_order": {"agree": 1, "disagree": 0}, "mean_difference": 0.58, "mean_absolute_difference_as_percent_of_the_mean_size": 47.2, "mean_absolute_difference_in_changes_between_members_as_percent_of_their_mean_size": 33.3}}}, {"quantity": "the reaction energy, in eV", "methods_and_checks": ["Plane-wave PAW DFT on slabs in the DFT code, with no zero-point terms. A learned potential proposed the structures, r²SCAN+rVV10 converged them, and any other method is a single point on those. This sort of step missed our check against measurements. Against 4 measured apparent activation energies, of silanes with silica's OH and of water with Al–CH₃, with zero-point terms added, r²SCAN+rVV10 was off by 0.27 eV on average (31% of their mean size), and too low in 2. On the same structures the error was 0.26 eV (30%) in HSE06-D3(BJ), 0.28 eV (33%) in rev-vdW-DF2, 0.48 eV (56%) in RPBE. Of 5 differences over 0.3 eV between those cases, r²SCAN+rVV10 had the right sign in 3, and was off by 0.45 eV (55%) on average. One reference was measured in supercritical CO₂, and one is our slope through two measured rates. No barrier of a metal precursor, or on a nitride, was checked. As a rough test of energies, one molecule's ligand exchanges in r²SCAN+rVV10 released this share of a whole cycle's measured heat, which includes the film's condensation: 72% for Al₂O₃. RPBE has no dispersion term, so can put a state that dispersion binds, as it does a large adsorbed molecule, far too high. The methods' agreement is therefore also counted without it."], "members": [{"member": "Ga", "note": "Its own record lists a doubt.", "r²SCAN+rVV10": -1.46, "HSE06-D3(BJ)": -1.32, "rev-vdW-DF2": -1.32, "RPBE": -1.28, "ωB97M-V": -1.4}, {"member": "In", "r²SCAN+rVV10": -1.37, "HSE06-D3(BJ)": -1.19, "rev-vdW-DF2": -1.22, "RPBE": -1.18, "ωB97M-V": -1.3}], "agreement": {"margin": 0.03, "all methods but RPBE": {"on_each_member's_sign": {"agree": 2, "disagree": 0}, "on_each_pair's_order": {"agree": 1, "disagree": 0}}, "all methods": {"on_each_member's_sign": {"agree": 2, "disagree": 0}, "on_each_pair's_order": {"agree": 1, "disagree": 0}}, "HSE06-D3(BJ) against r²SCAN+rVV10": {"on_each_member's_sign": {"agree": 2, "disagree": 0}, "on_each_pair's_order": {"agree": 1, "disagree": 0}, "mean_difference": 0.16, "mean_absolute_difference_as_percent_of_the_mean_size": 11.3, "mean_absolute_difference_in_changes_between_members_as_percent_of_their_mean_size": 44.4}, "rev-vdW-DF2 against r²SCAN+rVV10": {"on_each_member's_sign": {"agree": 2, "disagree": 0}, "on_each_pair's_order": {"agree": 1, "disagree": 0}, "mean_difference": 0.145, "mean_absolute_difference_as_percent_of_the_mean_size": 10.2, "mean_absolute_difference_in_changes_between_members_as_percent_of_their_mean_size": 11.1}, "ωB97M-V against r²SCAN+rVV10": {"on_each_member's_sign": {"agree": 2, "disagree": 0}, "on_each_pair's_order": {"agree": 1, "disagree": 0}, "mean_difference": 0.065, "mean_absolute_difference_as_percent_of_the_mean_size": 4.6, "mean_absolute_difference_in_changes_between_members_as_percent_of_their_mean_size": 11.1}, "RPBE against r²SCAN+rVV10": {"on_each_member's_sign": {"agree": 2, "disagree": 0}, "on_each_pair's_order": {"agree": 1, "disagree": 0}, "mean_difference": 0.185, "mean_absolute_difference_as_percent_of_the_mean_size": 13.1, "mean_absolute_difference_in_changes_between_members_as_percent_of_their_mean_size": 11.1}}}]}